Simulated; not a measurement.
{"formula": "Na3V(SO4)3", "space_group": "P-1", "property": "a calculation that gave no result", "of": {"calculation": "magnetocrystalline anisotropy", "settings": {"functional": "r2SCAN", "self-consistent": false}}, "method": {"name": "magnetocrystalline anisotropy, for the crystal as relaxed in r²SCAN+U (U = 1 eV on V)", "program": "dft"}, "notes": ["The remaining notes are on the crystal's structure and ground state.", "In our tests on oxides, the gap in r²SCAN with a U missed measured ones by 0.5 eV on average, and was about as often too wide as too narrow.", "r²SCAN+U can choose the wrong magnetic order, or give one to a crystal that really has none.", "With a U, an order of the d orbitals can distort a crystal far more than it really does."], "caution": "The crystal's structure or ground state is in some doubt; see the notes after the results.", "structure": {"cell": {"a": 8.141, "b": 8.339, "c": 8.416, "alpha": 106.9, "beta": 107.84, "gamma": 107.6}, "sites": [["Na", "2i", 0.1288, 0.2676, 0.6489], ["Na", "2i", 0.2565, 0.6437, 0.113], ["Na", "2i", 0.3691, 0.8983, 0.7402], ["V", "1a", 0, 0, 0], ["V", "1h", 0.5, 0.5, 0.5], ["S", "2i", 0.0431, 0.396, 0.2584], ["S", "2i", 0.2525, 0.0406, 0.3955], ["S", "2i", 0.4172, 0.2836, 0.0724], ["O", "2i", 0.0165, 0.758, 0.9235], ["O", "2i", 0.0255, 0.6766, 0.6258], ["O", "2i", 0.0264, 0.4731, 0.7873], ["O", "2i", 0.0631, 0.9947, 0.2495], ["O", "2i", 0.2087, 0.9849, 0.5332], ["O", "2i", 0.2585, 0.4962, 0.3442], ["O", "2i", 0.2756, 0.1185, 0.071], ["O", "2i", 0.3235, 0.3771, 0.9835], ["O", "2i", 0.3566, 0.952, 0.3193], ["O", "2i", 0.3661, 0.2479, 0.4885], ["O", "2i", 0.45, 0.5924, 0.7266], ["O", "2i", 0.471, 0.7861, 0.0123]], "relaxed_in": "r²SCAN+U (U = 1 eV on V)", "starting_structure": "a measured one from the Crystallography Open Database"}, "ground_state": {"method": "r²SCAN+U", "program": "dft", "energy_above_hull_meV_per_atom": 0, "magnetic_order": "ferromagnetic", "kind_of_order_is_decided_in_this_method": false}, "notes_on_the_results": {"notes": ["The anisotropy is not settled, since spin–orbit coupling cants the spins or mixes the levels too strongly for second variation to hold. Second variation gives K = 0.048 MJ/m³, which isn't given as a value. Spin–orbit coupling is added to the collinear state by second variation. In r²SCAN the spin moments within atomic spheres are V1 1.52, V2 1.56 μB. This calculation leaves out the U, so its moments and gap differ from the ground state's. The net spin moment gives μ₀M = 0.10 T. Without spin–orbit coupling, and on a rough k-mesh, the gap is about 0.7 eV. The finest k-mesh has 768 points, with 251 empty bands and a smearing of 0.1 eV.", "The remaining notes are on the crystal's structure and ground state.", "The crystal's relaxation began in space group R-3 with 38 atoms in the primitive cell, and didn't keep that symmetry.", "The magnetic order is undecided, since the lowest states are too close to rank with confidence.", "The gap depends on the order: in r²SCAN+U and on the same k-points, another state, with opposed spins and no net moment, has a gap that is 0.07 eV wider."]}, "run_times": {"this_calculation": ["r²SCAN single point with force-theorem magnetic anisotropy, 3 runs (38 atoms, spin-polarised): from 1.9 min (3×3×3 k-mesh) to 23 min (96 k-points, 768-point k-mesh for the non-self-consistent bands) on 16 vCPUs (AMD EPYC), summing to 31 min.", "pymatgen, Ewald sums of magnetic dipoles: 1 s on 4 vCPUs (AMD EPYC).", "Together these used 8.2 vCPU-hours."]}}